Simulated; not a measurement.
{"title": "an adsorbed RuO taking Cl from the terrace, and leaving as RuOCl, on Ru(10-10) with 6 Cl on the cell's terrace", "sort": "a metal adatom's uptake of a ligand, and its desorption", "process": "chemical etching, by neutral molecules or atoms in a vacuum, with no ions, light or solvent", "equation": "*RuO + *Cl → RuOCl(g)", "notation": "A star marks an atom or group that is bound to the metal, and (g) one molecule in the gas. The adatom is written with every ligand that touches it, whether or not that also touches the terrace.", "surface": "Ru(10-10), with one Ru adatom as *RuO, and 6 further Cl on the terrace in each cell (6.5 per nm²). A learned potential relaxed 240 arrangements, and DFT 6 of the lowest that have just those ligands on the adatom, a further Cl near it and a whole terrace. The lowest that kept those ligands and the terrace in DFT began the search for paths. But the energies count from a form that r²SCAN+rVV10 puts about 0.37 eV lower. It came from a later check, which compared the minima that DFT had already met with any new ones that a learned potential proposed and DFT relaxed, with the further Cl at any distance. Another may be lower still.", "series": [{"series": "A metal's adatom takes a ligand from the terrace and desorbs (the element that it takes: Cl; the atoms of that element that it already has: 0; its other ligands, which are O atoms: 1; the atoms of that element on the cell's terrace: 6)", "what_changes": "the metal and its face", "here": "Ru on Ru(10-10)"}, {"series": "A metal's adatom takes a ligand from the terrace and desorbs (the metal and its face: Ru on Ru(10-10); the element that it takes: Cl; its other ligands, which are O atoms: 1; the atoms of that element on the cell's terrace: 6)", "what_changes": "the atoms of that element that it already has", "here": 0}, {"series": "A metal's adatom takes a ligand from the terrace and desorbs (the metal and its face: Ru on Ru(10-10); the element that it takes: Cl; the atoms of that element that it already has: 0; the atoms of that element on the cell's terrace: 6)", "what_changes": "its other ligands, which are O atoms", "here": 1}, {"series": "A metal's adatom takes a ligand from the terrace and desorbs (the metal and its face: Ru on Ru(10-10); the element that it takes: Cl; the atoms of that element that it already has: 0; its other ligands, which are O atoms: 1)", "what_changes": "the atoms of that element on the cell's terrace", "here": 6}], "method": {"slab": "The slab was cut from the bulk crystal, with 8 atomic layers. The lowest 4 are held at the bulk's places. For this record DFT relaxed all but the 32 held atoms of the slab's 72 (Ru₆₅OCl₆), in a periodic cell of 10.79 by 10.07 Å at 122° (0.92 nm²) that is 22.5 Å high.", "dft": "Plane-wave PAW DFT, with a cutoff of 540 eV (around which the plane waves fade out), a 3×3 mesh of k-points centred on Γ, Gaussian smearing of 0.2 eV and a dipole correction. Each gas is one molecule in a box, at the same cutoff. Structures were converged on r²SCAN+rVV10's own forces, to 0.03 eV/Å unless a doubt says otherwise, by our optimiser, in which a learned potential only chooses the next point. Each energy is then a single point with a search for lower electronic states, magnetic ones included. The values in rev-vdW-DF2 and RPBE are such single points on r²SCAN+rVV10's structures, and not those methods' own minima or saddles. RPBE has no dispersion term, so can put a state that dispersion binds, as it does a large adsorbed molecule, far too high.", "search": "Paths were searched with the potential PET-MAD (PET-MAD-S 1.6, learned from r²SCAN without spin), with D3(BJ) added. From 8 choices of reacting atoms it relaxed 454 poses with the bonds half made, tried to climb from 77 of them to saddles, and drove the bonds from 40 other starts, and found 47 paths, repeats included. The choices were of these sorts: with Cl pulled along the terrace; with Cl pulled off the terrace. 2 of the lowest paths were then tried in DFT. The record gives the lowest, preferring those without side reactions. A lower path, or another reaction altogether, may exist. Beside those counts, a second search from 80 new starts, with another learned potential, offered DFT one further path.", "zero_point_terms": "They are harmonic, from the vibrations of 8 atoms at and around the reacting bonds, with all the others held.", "warnings": "The optimiser's points go through the program's interface for dynamics, which can warn of a trajectory's energy whenever the search jumps to an unrelated structure. A real change of electronic state at a given structure shows against its single point, and is then listed as a doubt."}, "known_errors": ["This sort of step hasn't been checked against measurements. In a related check of 14 measured bonds of H, O, Cl and I atoms to metals, r²SCAN+rVV10 overbound by a mean 12% (28% in the four with a halogen), where RPBE erred by 5%.", "In 25 such steps whose site and path were searched again, from other seeds and harder, the barrier moved by a mean 0.09 eV (16%). It fell by 0.1 to 0.2 eV in four, and rose by 0.1 to 0.5 eV in six. ", "Energies are electronic ones, extrapolated to no smearing, with no zero-point, thermal or entropy terms and no spin–orbit coupling. They hold for this slab and coverage, and the slab's size wasn't varied for this case.", "The adatom stands for one that a step edge, an ion or earlier etching has supplied, and the cost of making it isn't included. Real metals often etch through a thicker reacted layer, or as dimers and trimers, which weren't calculated."], "doubts": ["The leaving molecule has an open shell, for which semilocal DFT without spin–orbit coupling is less sure. That bears only on the energies to the gas.", "Some of these results are doubtful; see the notes after them."], "reacting_bonds": {"mechanism_searched": "The adatom binds one more Cl, which may also stay bound to the terrace. The path ends at the adsorbed RuOCl, if that has a minimum, and the desorption is then given only as an energy.", "bonds_to_form": ["Ru65–Cl67"], "bonds_free_to_break_or_stay": ["Ru60–Cl67"]}, "outcome": "No saddle was found. The path rose to a shallow minimum 0.29 eV above its start. So as far as it was followed, the step needs only the rise to the products apart. The rest of the way to the gas wasn't calculated. At the path's end the new ligand is on 2 terrace atoms.", "values": [{"quantity": "rise with no saddle", "definition": "The energy of the products apart less that of the surface before the step. r²SCAN+rVV10 found no saddle on the way. The other methods didn't test for one.", "eV": {"r²SCAN+rVV10": 5.29, "rev-vdW-DF2": 5.32, "RPBE": 3.53}, "agreement": "The slab's 2 methods with dispersion span 0.03 eV, or 1% of r²SCAN+rVV10's value.", "zero_point_term_to_add_eV": {"r²SCAN+rVV10": -0.05}}, {"quantity": "reaction energy", "definition": "The energy of the products apart less that of the surface before the step. It's negative where the step releases energy. The surface after is the lowest of 3 relaxed forms.", "eV": {"r²SCAN+rVV10": 5.29, "rev-vdW-DF2": 5.32, "RPBE": 3.53}, "agreement": "The slab's 2 methods with dispersion agree on the sign, and span 0.03 eV, or 1% of r²SCAN+rVV10's value. RPBE, without dispersion, has the same sign as r²SCAN+rVV10.", "zero_point_term_to_add_eV": {"r²SCAN+rVV10": -0.05}}, {"quantity": "reaction energy before anything leaves", "definition": "The energy of the path's end less that of the surface before the step. The path's end may not be the adsorbed product's lowest form.", "eV": {"r²SCAN+rVV10": 0.29, "rev-vdW-DF2": 0.23, "RPBE": 0.15}, "agreement": "The slab's 2 methods with dispersion agree on the sign, and span 0.06 eV, or 21% of r²SCAN+rVV10's value. RPBE, without dispersion, has the same sign as r²SCAN+rVV10.", "zero_point_term_to_add_eV": {"r²SCAN+rVV10": 0.0}}, {"quantity": "desorption energy of what leaves", "definition": "The energy of the products apart less that of the path's end. It includes the surface's relaxation afterwards, and no barrier to it was searched for. The path's end may not be the adsorbed product's lowest form.", "eV": {"r²SCAN+rVV10": 5.0, "rev-vdW-DF2": 5.1, "RPBE": 3.37}, "agreement": "The slab's 2 methods with dispersion agree on the sign, and span 0.10 eV, or 2% of r²SCAN+rVV10's value. RPBE, without dispersion, has the same sign as r²SCAN+rVV10.", "zero_point_term_to_add_eV": {"r²SCAN+rVV10": -0.05}}, {"quantity": "reaction energy to the lowest adsorbed product found", "definition": "The energy of the lowest adsorbed product of a separate search, to which no path was calculated, less that of the surface before the step. In it the adatom is on 4 terrace atoms, and has O at 1.94 Å (on 2 terrace atoms) and Cl at 2.34 Å (on 2 terrace atoms).", "eV": {"r²SCAN+rVV10": -0.76, "rev-vdW-DF2": -0.66, "RPBE": -0.39}, "agreement": "The slab's 2 methods with dispersion agree on the sign, and span 0.10 eV, or 13% of r²SCAN+rVV10's value. RPBE, without dispersion, has the same sign as r²SCAN+rVV10."}, {"quantity": "desorption energy from the lowest adsorbed product found", "definition": "The energy of the products apart less that of this adsorbed product. No barrier to it was searched for.", "eV": {"r²SCAN+rVV10": 6.05, "rev-vdW-DF2": 5.99, "RPBE": 3.92}, "agreement": "The slab's 2 methods with dispersion agree on the sign, and span 0.06 eV, or 1% of r²SCAN+rVV10's value. RPBE, without dispersion, has the same sign as r²SCAN+rVV10."}], "notes": ["In the surface after the step the other adsorbed Cl atoms are in the lowest arrangement that was relaxed for this record, so the energies to the gas include their rearranging.", "In rev-vdW-DF2 the atoms' moments differ much from r²SCAN+rVV10's in the surface before the step, the path's end, the surface after the step and the leaving gas.", "In RPBE the atoms' moments differ much from r²SCAN+rVV10's in the surface before the step, the path's end and the surface after the step."], "states": {"about": "All of these are r²SCAN+rVV10's, unless a key names another method. An atom's number is its place in the cell, and a bonded neighbour is any atom within about 1.3 times the sum of the covalent radii, which at a saddle can be a mere contact. Energies count from the surface before the step, with any arriving gas far away. Atoms' moments are Hirshfeld's. Where a molecule has no bound empty level, its LUMO is a state of its box. A d band's centre is taken from 10 eV below the Fermi level to 5 eV above. The dipole is the whole cell's, and is positive where its positive end is on top.", "in_order": [{"state": "the surface before the step", "is": "a minimum", "energy_eV": 0.0, "lengths_Å": {"Ru65–Cl67": 4.81, "Ru60–Cl67": 2.37}, "bonded_neighbours_Å": {"Ru60": "Cl67 2.37, 8 Ru at 2.57 to 2.68", "Ru65": "O66 1.67, Ru63 2.52, Ru62 2.53, Ru49 2.54, Ru55 2.55", "Cl67": "Ru60 2.37, Ru58 2.46"}, "bader_charges_e": {"Ru60": 0.18, "Ru65": 0.67, "Cl67": -0.47}, "moments_muB": {"cell": 0.64, "Ru60": 0.42, "Ru65": -0.01, "Cl67": 0.02}, "work_function_eV": 5.47, "d_band_centres_from_the_fermi_level_eV": {"Ru60": -1.84, "Ru65": -1.77}, "cell's_moment_by_method_muB": {"r²SCAN+rVV10": 0.6, "rev-vdW-DF2": 0.0, "RPBE": 0.0}, "dipole_e_Å": -0.3}, {"state": "the path's start", "is": "a minimum", "energy_eV": 0.0, "lengths_Å": {"Ru65–Cl67": 4.81, "Ru60–Cl67": 2.37}}, {"state": "the path's end", "is": "a minimum", "energy_eV": 0.29, "lengths_Å": {"Ru65–Cl67": 2.77, "Ru60–Cl67": 2.34}, "bonded_neighbours_Å": {"Ru60": "Cl67 2.34, 8 Ru at 2.58 to 2.67", "Ru65": "O66 1.67, Ru49 2.48, Ru63 2.52, Ru62 2.57, Ru55 2.71, Cl67 2.77", "Cl67": "Ru60 2.34, Ru62 2.66, Ru65 2.77"}, "bader_charges_e": {"Ru60": 0.17, "Ru65": 0.76, "Cl67": -0.46}, "moments_muB": {"cell": -0.03, "Ru60": 0.24, "Ru65": -0.06, "Cl67": 0.01}, "work_function_eV": 5.56, "dipole_e_Å": -0.34, "other_bonds_since_the_reactants": "Ru62–Cl67 formed, and Ru51–Cl70 and Ru58–Cl67 parted"}, {"state": "the surface after the step", "is": "a minimum", "bonded_neighbours_Å": {"Ru60": "Cl68 2.40, 8 Ru at 2.59 to 2.77"}, "bader_charges_e": {"Ru60": 0.15}, "moments_muB": {"cell": 0.0, "Ru60": 0.54}, "work_function_eV": 5.16, "cell's_moment_by_method_muB": {"r²SCAN+rVV10": 0.0, "rev-vdW-DF2": 0.0, "RPBE": 0.0}, "dipole_e_Å": -0.14}, {"state": "the leaving gas", "is": "a molecule of RuOCl", "lengths_Å": {"Ru65–Cl67": 2.22}, "bonded_neighbours_Å": {"Ru65": "O66 1.68, Cl67 2.22", "Cl67": "Ru65 2.22"}, "bader_charges_e": {"Ru65": 1.12, "Cl67": -0.48}, "moments_muB": {"molecule": 3.0, "Ru65": 2.41, "O66": 0.49}, "homo_lumo_gap_eV": {"r²SCAN+rVV10": 1.5}}]}, "structures": {"about": "Positions in Å of the reacting groups and the atoms that hold them, with the vacuum along +z. The minima and saddles are r²SCAN+rVV10's. The slab is periodic in its plane, so two bonded atoms may be printed a cell apart.", "the path's start": "Ru49 4.07 5.34 13.00; Ru55 1.32 5.29 13.01; Ru58 -2.64 3.16 13.78; Ru60 0.01 3.21 13.74; Ru62 2.69 3.23 13.73; Ru63 2.71 7.42 13.72; Ru65 2.71 5.33 15.14; O66 2.72 5.33 16.81; Cl67 -1.19 2.56 15.68", "the path's end": "Ru49 4.07 5.33 13.00; Ru55 1.34 5.32 12.98; Ru58 -2.67 3.16 13.71; Ru60 -0.01 3.17 13.73; Ru62 2.66 3.25 13.77; Ru63 2.71 7.41 13.73; Ru65 2.92 5.37 15.19; O66 3.33 5.45 16.81; Cl67 0.99 3.49 15.83"}, "notes_on_the_results": {"doubts": ["Another form of this site took a further ligand with no barrier as DFT relaxed it, and ended 1.10 eV below the one from which the first paths were sought.", "In r²SCAN+rVV10 this slab is slightly lower with weak magnetic moments, which are probably an artefact of the functional.", "By the path's end, Ru51–Cl70 parted too. The equation doesn't show that, and the energies include it.", "The relaxation of the leaving gas ran out of steps, with a largest force of 0.08 eV/Å."]}, "run_times": ["search for an adatom's site with the learned potential PET-MAD and D3(BJ), 2 runs (72 atoms): 501 to 505 s each on 16 vCPUs (Intel Xeon).", "r²SCAN+rVV10 relaxation, with the learned potential PET-MAD choosing the steps, 20 runs (69 to 72 atoms): 327 to 2,997 s each on 16 vCPUs (AMD EPYC, AMD EPYC 9755, Intel Xeon, Intel Xeon 6975P-C).", "r²SCAN+rVV10 single point, with a search for lower electronic states, 22 runs (69 to 72 atoms): 1,969 to 7,632 s each on 16 vCPUs (AMD EPYC, AMD EPYC 9755, Intel Xeon, Intel Xeon 6975P-C).", "r²SCAN+rVV10 relaxations of a molecule in the DFT code, from several shapes and spins (3 atoms): 1,505 s on 8 vCPUs (AMD EPYC).", "starts for a second search with the learned potential PET-MAD and D3(BJ), 2 runs (72 atoms): 258 to 261 s each on 8 vCPUs (Intel Xeon).", "searches for saddles and their ends with a learned potential, and not DFT, 2 runs (72 atoms): 41 to 69 s each on one shared H100.", "single points on a second search's paths with the learned potential PET-MAD and D3(BJ), 2 runs (72 atoms): 56 to 65 s each on 4 vCPUs (Intel Xeon).", "search for the step's paths with the learned potential PET-MAD and D3(BJ), 2 runs (72 atoms): 732 to 2,190 s each on 16 vCPUs (Intel Xeon).", "r²SCAN+rVV10 search for saddles and their ends in the DFT code, with the learned potential PET-MAD choosing the steps (72 atoms): 15,710 s on 16 vCPUs (AMD EPYC).", "relaxations with the learned potential PET-MAD and D3(BJ) (69 atoms): 382 s on 8 vCPUs (AMD EPYC).", "r²SCAN+rVV10 relaxation of a molecule in the DFT code, with the learned potential PET-MAD choosing the steps, 5 runs (3 atoms): 195 to 315 s each on 8 vCPUs (AMD EPYC, AMD EPYC 9755).", "r²SCAN+rVV10 single point of a molecule in the DFT code, with a search for lower electronic states, 3 runs (3 atoms): 100 to 137 s each on 8 vCPUs (AMD EPYC, AMD EPYC 9755).", "rev-vdW-DF2 single point of a molecule in the DFT code, with a search for lower electronic states (3 atoms): 94 s on 8 vCPUs (AMD EPYC 9755).", "RPBE single point of a molecule in the DFT code, with a search for lower electronic states (3 atoms): 37 s on 8 vCPUs (AMD EPYC 9755).", "rev-vdW-DF2 single point, with a search for lower electronic states, 2 runs (72 atoms): 520 to 543 s each on 16 vCPUs (AMD EPYC 9755).", "RPBE single point, with a search for lower electronic states, 2 runs (72 atoms): 501 to 545 s each on 16 vCPUs (AMD EPYC 9755).", "rev-vdW-DF2 single points on 2 structures in the DFT code, with a search for lower electronic states (72 atoms): 1,133 s on 16 vCPUs (AMD EPYC 9755).", "RPBE single points on 2 structures in the DFT code, with a search for lower electronic states (72 atoms): 1,095 s on 16 vCPUs (AMD EPYC 9755).", "r²SCAN+rVV10 force constants by finite differences in the DFT code, 3 runs (69 to 72 atoms): 5,010 to 8,539 s each on 16 vCPUs (AMD EPYC 9755, Intel Xeon 6975P-C, Intel Xeon Platinum 8488C).", "r²SCAN+rVV10 force constants by finite differences in the DFT code (3 atoms): 256 s on 8 vCPUs (AMD EPYC 9755)."]}